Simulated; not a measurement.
{"formula": "Cu2MgSiTeSe3", "space_group": "Cm", "property": "band gap under pressure", "method": {"name": "r²SCAN, from cells of slightly less and more volume with the shape and atoms relaxed, at 0 K", "program": "dft", "known_error": "In our tests of r²SCAN on nine mostly stiff crystals without moments, the gap's dE/d ln V was on average 1.0 eV from the measured one and its dE/dP 7 meV per GPa, though a soft crystal's error per GPa can be many times that."}, "notes": ["The slopes leave out spin–orbit coupling, which can change them.", "The remaining notes are on the crystal's structure and ground state.", "r²SCAN puts Cu's and Ag's filled d levels too high, so such a compound's gap is typically 0.6 to 1.1 eV too narrow, and can close."], "values": {"gap_slope_with_pressure_meV_per_GPa": 64.9, "gap_slope_with_log_volume_eV": -4.01, "least_direct_gap_slope_with_log_volume_eV": -4.01, "hydrostatic_bulk_modulus_GPa": 61.8}, "structure": {"cell": {"a": 8.221, "b": 8.182, "c": 6.846, "beta": 125.95}, "sites": [["Cu", "4b", 0, 0.2374, 0], ["Mg", "2a", 0.4959, 0, 0.4671], ["Si", "2a", 0.9797, 0, 0.4823], ["Te", "2a", 0.3571, 0, 0.7535], ["Se", "2a", 0.885, 0, 0.7397], ["Se", "4b", 0.3611, 0.2746, 0.2292]], "relaxed_in": "r²SCAN", "starting_structure": "a calculated one from the Open Quantum Materials Database"}, "ground_state": {"method": "r²SCAN", "program": "dft", "energy_above_hull_meV_per_atom": 49, "band_gap_eV": 1.12, "band_gap_with_spin_orbit_eV": 1.08, "magnetic_order": "none"}, "notes_on_the_results": {"notes": ["With 2% less and more volume (steps of 0.02 in ln V), and the shape and atoms relaxed, the pressure changes by +1.29 and −1.18 GPa, which is a bulk modulus of 61.8 GPa. Each 1% of volume changes a by 0.31%, b by 0.28% and c by 0.38%, and the angles too.", "The r²SCAN gap changes by +80 meV when squeezed and by −80 meV when stretched, so dE/d ln V is −4.01 eV and dE/dP is 64.9 meV per GPa.", "The gap stays direct, so the least direct gap has nearly the same slope."]}, "run_times": {"this_property": ["r²SCAN relaxation in a fixed cell, 7 runs (8 atoms, 200 k-points): from 13 s (1 step) to 32 s (5 steps) on 16 vCPUs (AMD EPYC), summing to 2.8 min.", "r²SCAN single point with band energies, 3 runs (8 atoms, 60 k-points): from 19 s (bands at 59 k-points) to 21 s (bands at 73 k-points) on 4 vCPUs (AMD EPYC), summing to 61 s.", "Together these used 48 vCPU-minutes."]}}